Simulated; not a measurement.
{"formula": "CeCoIn5", "space_group": "P4/mmm", "property": "relaxed structure and ground state", "method": {"name": "LDA", "program": "dft", "in_general": "The crystal is relaxed with density functional theory in a plane-wave PAW code, using LDA, the local density approximation, with spin. DFT starts from a learned potential's guess (PET-MAD or PET-OMat) where that lies near the starting structure, and from the starting structure too where the guess goes far. A few collinear magnetic orders are tried wherever a moment survives, and the relaxation keeps the starting symmetry unless such an order lowers it. All this is at 0 K, for perfectly ordered crystals, without zero-point energy, spin–orbit coupling, a Hubbard U or long-range dispersion forces.", "caveats": ["Its PAW files were made for PBE, and in tests two programs' LDA formation energies typically differed by 0.01 eV per atom, and by 0.02 in oxides."]}, "notes": ["Ce's 4f electrons are in the valence. Functionals often place such levels poorly, and we haven't tested LDA on them."], "caution": "Some of these results are doubtful; see the notes after them.", "values": {"volume_Å3_per_atom": 21.29, "density_g_per_cm3": 8.61, "formation_energy_eV_per_atom": -0.304, "band_gap_eV": 0.0, "magnetic_order": "ferromagnetic", "net_spin_moment_μB_per_formula_unit": 0.56, "largest_atomic_spin_moment_μB": 0.46}, "structure": {"cell": {"a": 4.506, "c": 7.342}, "sites": [["Ce", "1a", 0, 0, 0], ["Co", "1b", 0, 0, 0.5], ["In", "1c", 0.5, 0.5, 0], ["In", "4i", 0, 0.5, 0.308]], "relaxed_in": "LDA", "starting_structure": "a measured one from the Crystallography Open Database", "before_relaxation": {"space_group": "P4/mmm", "cell": {"a": 4.601, "c": 7.54}, "sites": [["Ce", "1a", 0, 0, 0], ["Co", "1b", 0, 0, 0.5], ["In", "1c", 0.5, 0.5, 0], ["In", "4i", 0, 0.5, 0.3103]]}}, "measured": ["Measured at an unlisted temperature: a = 4.601 Å and c = 7.540 Å (Izvestiya Akademii Nauk SSSR, Metally, page 213, 1989; COD 1524640). The relaxed volume is 6.6% smaller. In the measured cell, the relaxed fractional coordinates put every atom within 0.02 Å of its measured place."], "notes_on_the_results": {"notes": ["Relaxed CeCoIn₅: space group P4/mmm, 7 atoms in the primitive cell, 21.29 Å³ per atom, 8.61 g/cm³", "Neighbours: Ce has 12 In at 3.19 Å. Co has 8 In at 2.66 Å [cube]. In1 has 4 Ce at 3.19 Å and 8 In at 3.19 Å [cuboctahedron]. In2 has 2 Co at 2.66 Å, 7 In (1 at 2.82 and 6 at 3.19 Å) and 2 Ce at 3.19 Å. The shortest Ce–Co distance is 3.67 Å.", "Formation energy: −0.304 eV per atom, from fcc Ce (space group Fm-3m), ferromagnetic hcp Co (space group P6_3/mmc) and tetragonal In (space group I4/mmm).", "Magnetism: undecided, since the lowest states are too close to rank with confidence. One has opposed spins and no net moment, and the results here are for another, which is ferromagnetic, with a net moment of 0.56 μB per formula unit (μ₀M = 0.044 T). The moments within atomic spheres, whose radii are about 0.4 of each atom's shortest bond and so grow with it, are Ce 0.46 μB. DFT often gives a metal weak moments that the real one lacks, so these may not be real.", "This is the lowest state found from nine collinear starts. On the structure relaxed from parallel spins, rougher runs with fewer k-points give the states these energies in meV per Ce, by the share of Ce–Ce pairs that are opposed: parallel, 0; none at 4.51 Å and all at 7.34 Å (0.3 μB on Ce), +3.3; half at 4.51 Å and all at 7.34 Å (0.3 μB on Ce), +3.4; 3/4 at 4.51 Å and none at 7.34 Å (0.2 μB on Ce), +4.0; all at 4.51 Å and none at 7.34 Å (0.3 μB on Ce), +11.5. With the full k-points, and relaxed only where that promised a gain, the best other state lies 2.2 meV per Ce higher. The list leaves out further states, from +7.8 up.", "Band gap (LDA): none, so it is a metal. The density of states at the Fermi level, averaged over about 0.1 eV, is 1.05 per eV per atom. Its spin polarisation is 33%, in favour of the majority spin."]}, "run_times": {"this_calculation": ["LDA single point, 12 runs: from 6 s (7 atoms, 75 k-points, spin-polarised) to 3.2 min (14 atoms, 108 k-points, spin-polarised, light settings) on 4 vCPUs, summing to 14 min.", "LDA single point, 9 runs (spin-polarised): from 24 s (14 atoms, 384 k-points) to 1.7 min (28 atoms, 192 k-points) on 16 vCPUs, summing to 8.6 min.", "LDA relaxation (7 atoms, 256 k-points, spin-polarised, 5 steps): 57 s on 4 vCPUs (AMD EPYC).", "LDA single point with band energies, 3 runs (7 atoms, 768 k-points, bands at 160 k-points, spin-polarised): 36 to 66 s each on 16 vCPUs, summing to 2.5 min.", "Together these used 4.0 vCPU-hours."]}}